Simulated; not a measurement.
{"formula": "InSbI4", "space_group": "C2/m", "property": "effective masses", "method": {"name": "r²SCAN+rVV10 without spin–orbit coupling or phonons, as the bare bands' conductivity masses, averaged over each edge's carriers at 300 K", "program": "The DFT code and BoltzTraP2 26.3.1", "known_error": "In our tests against HSE06 with spin–orbit coupling, r²SCAN's mean masses were 8% off for the electrons of 12 semiconductors and 13% off for the holes of nine, which were mostly too light."}, "notes": ["The layers lie in the bc plane.", "A carrier's mass is the harmonic mean over directions.", "The distance to the next band is the least at one k-point, among the states within 0.1 eV of the edge.", "Spin–orbit coupling on its heavy atoms can change the masses markedly.", "Coordinates of k are in the reciprocal axes of the conventional cell.", "The remaining notes are on the crystal's structure and ground state.", "With spin–orbit coupling a gap in r²SCAN+rVV10 is usually too narrow, so it needn't be nearer the real one than the gap without."], "caution": "The crystal's structure or ground state is in some doubt; see the notes after the results.", "structure": {"cell": {"a": 13.876, "b": 4.371, "c": 8.478, "beta": 103.48}, "sites": [["In", "2a", 0, 0, 0], ["Sb", "2d", 0, 0.5, 0.5], ["I", "4i", 0.1297, 0, 0.403], ["I", "4i", 0.3607, 0, 0.169]], "relaxed_in": "r²SCAN+rVV10", "starting_structure": "a calculated one from the Alexandria database"}, "values": {"electron_mass_mₑ": 0.51, "electron_masses_by_direction_mₑ": {"along b": 0.22, "at 23° from [10−1]": 0.81, "at 5° from [101]": 7.5}, "electron_mass_within_layers_mₑ": 0.36, "electron_density_of_states_mass_mₑ": 1.1, "effective_density_of_conduction_states_at_300_K_per_cm3": 2.8e+19, "conduction_bottom_at": "zone-boundary point k = (1, 0, 0)", "distance_to_the_next_conduction_band_eV": 0.35, "hole_mass_mₑ": 0.88, "hole_masses_by_direction_mₑ": {"at 19° from c": 0.42, "at 19° from the normal to the bc plane": 1.9, "along b": 2.1}, "hole_mass_within_layers_mₑ": 0.75, "hole_density_of_states_mass_mₑ": 1.4, "effective_density_of_valence_states_at_300_K_per_cm3": 4.3e+19, "valence_top_at": "zone-boundary point k = (0, 0, 0.5)", "distance_to_the_next_valence_band_eV": 0.79}, "ground_state": {"method": "r²SCAN+rVV10", "program": "dft", "energy_above_hull_meV_per_atom": 130, "magnetic_order": "none"}, "notes_on_the_results": {"notes": ["The remaining notes are on the crystal's structure and ground state.", "At its size, the gap in r²SCAN+rVV10 is typically 20 to 40% too narrow, by our tests, and can be under half the real one."]}, "run_times": {"this_property": ["r²SCAN+rVV10 single point with band energies, 6 runs (6 atoms, 108 k-points): from 4 s (bands at 64 k-points) to 12 s (bands at 320 k-points) on 16 vCPUs, summing to 45 s.", "r²SCAN+rVV10 single point with band energies (6 atoms, 108 k-points, bands at 1 k-point): 4 s on 4 vCPUs (AMD EPYC).", "BoltzTraP2, band interpolation and Boltzmann transport (6 atoms, 3 bands, 648 irreducible k-points): 25 s on 4 vCPUs (Intel Xeon).", "Together these used 14 vCPU-minutes."]}}